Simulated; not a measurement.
{"formula": "LaMnPoO6", "space_group": "C2/c", "property": "electric field gradients and quadrupole couplings", "method": {"name": "r²SCAN+U (U = 1.7 eV on Mn)", "program": "dft", "known_error": "In our tests on 74 crystals, none a known magnet or with a U, 83 quadrupole couplings lay typically 10% from the measured ones, but small ones can be far off, and in four salts with nearly degenerate d orbitals Fe's Mössbauer splittings were mostly 1.6 to 3 times too large."}, "notes": ["The gradients are for atoms at rest. Vzz is the tensor's principal value of largest size. A coupling is the size of eQVzz/h, for the isotope's tabulated quadrupole moment Q (Stone, IAEA, INDC(NDS)-0833, 2021). A site's number counts its element's sites in the structure's order.", "Spin–orbit coupling is left out, which can move the gradients at and beside Po. In our tests it moved some heavy elements' by next to nothing, and Bi's in Bi₂Se₃ by over half.", "We haven't compared a gradient at Po with measurement, so the known error doesn't cover it.", "The gradients are those of the magnetic state, whose order, uneven filling of the orbitals or slight distortion can give a site a gradient or an asymmetry that the structure's symmetry forbids. Where it makes a site's atoms differ, the largest is given. An NQR line leaves out the hyperfine field of that order, which would split it.", "The remaining notes are on the crystal's structure and ground state.", "Nearly all the compounds of Po from which the hull is built are copies of like elements' compounds, so a missing competing phase is likelier than usual.", "In our tests on oxides, the gap in r²SCAN with a U missed measured ones by 0.5 eV on average, and was about as often too wide as too narrow.", "r²SCAN+U can choose the wrong magnetic order, or give one to a crystal that really has none.", "With a U, an order of the d orbitals can distort a crystal far more than it really does."], "caution": "Some of these results are doubtful; see the notes after them.", "values": {"sites": {"La": {"Vzz_1e21_V_per_m2": -10.0, "asymmetry": 0.33, "isotope": "139La", "quadrupole_coupling_size_MHz": 49.9, "highest_NQR_line_MHz": 10.6}, "Mn": {"Vzz_1e21_V_per_m2": -3.95, "asymmetry": 0.27, "Vzz_axis": "at 89° to its shortest bond (to O)", "isotope": "55Mn", "quadrupole_coupling_size_MHz": 31.5, "highest_NQR_line_MHz": 9.32}, "Po": {"Vzz_1e21_V_per_m2": 14.9, "asymmetry": 0.12}, "O1": {"Vzz_1e21_V_per_m2": 9.46, "asymmetry": 0.8, "isotope": "17O", "quadrupole_coupling_size_MHz": 5.85, "highest_NQR_line_MHz": 1.6}, "O2": {"Vzz_1e21_V_per_m2": 12.4, "asymmetry": 0.22, "isotope": "17O", "quadrupole_coupling_size_MHz": 7.65, "highest_NQR_line_MHz": 2.27}, "O3": {"Vzz_1e21_V_per_m2": 9.52, "asymmetry": 0.85, "isotope": "17O", "quadrupole_coupling_size_MHz": 5.89, "highest_NQR_line_MHz": 1.6}}}, "structure": {"cell": {"a": 5.476, "b": 9.006, "c": 10.475, "beta": 91.78}, "sites": [["La", "4a", 0, 0, 0], ["Mn", "4e", 0, 0.3268, 0.25], ["Po", "4e", 0, 0.6648, 0.25], ["O", "8f", 0.1313, 0.4863, 0.3553], ["O", "8f", 0.1721, 0.1911, 0.8672], ["O", "8f", 0.1807, 0.1787, 0.3509]], "relaxed_in": "r²SCAN+U (U = 1.7 eV on Mn)", "starting_structure": "a guess, made by putting other elements into another crystal's structure, with its cell estimated from like compounds, by learned potentials and a fit to DFT's volumes"}, "ground_state": {"method": "r²SCAN+U", "program": "dft", "energy_above_hull_meV_per_atom": 101, "magnetic_order": "antiferromagnetic"}, "notes_on_the_results": {"notes": ["By Löwdin's projections, Mn's d orbitals hold 5.01 electrons, and dxy + dx²−y² − (dxz + dyz)/2 − dz² is −0.42, with z along the axis of Vzz. These counts move charge from anions to cations, so they compare only between sites with like neighbours, and to about 0.03 electron. A positive imbalance makes Vzz more positive, but uneven p orbitals, which aren't counted, often outweigh it.", "Where the asymmetry is near 1, Vzz's sign and axis say little.", "The remaining notes are on the crystal's structure and ground state.", "The crystal's relaxation began in space group P-31c with 18 atoms in the primitive cell, and didn't keep that symmetry.", "The electrons with a U may settle in several states, and this is the lowest that a search found in this cell.", "The ground state's band edges weren't searched for again with spin–orbit coupling, so its gap with that may be too wide."]}, "run_times": {"this_property": ["r²SCAN+U single point with electric field gradients (36 atoms, 72 k-points, spin-polarised): 45 s on 16 vCPUs (Intel Xeon).", "r²SCAN+U single point (36 atoms, 72 k-points, spin-polarised): 1.7 min on 16 vCPUs (Intel Xeon).", "Together these used 39 vCPU-minutes."]}}